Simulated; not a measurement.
{"what": "Modifying a surface, as before an etch: added HCl, on hydroxylated wurtzite ZnO(0001), with 5.6 bridging OH per nm²", "coverage": "6 HCl molecules in the cell, which is 5.5 per nm², or 1/2 for each (1×1) cell of the unreconstructed face", "series": "The coverage changes, through 1, 2, 4, 6 and 8 in the cell.", "method": "Plane-wave PAW DFT in our DFT code, with a smooth cutoff centred on 570 eV, a Γ-centred 2×2 mesh, a dipole correction, and Gaussian smearing of 0.02 eV, extrapolated to zero. Slabs and gases were relaxed in r²SCAN+rVV10. RPBE, rev-vdW-DF2 and HSE06 are single points on the r²SCAN+rVV10 structures and lattice, and of those only rev-vdW-DF2 has dispersion. The cell keeps the untreated lattice, so a modified layer can be strained. Energies have no zero-point, thermal or spin–orbit terms, and none is a barrier. Each slab's energy had a search for lower electronic states, spin-polarised ones included (a lighter one in HSE06). Each gas is the lowest of a few shapes, in each functional's own lowest spin, which needn't be the measured ground state.", "starting_surface": "Zn₄₈H₁₂O₅₄, over 108.1 Å². The slab was cut from the bulk crystal, with 4 bilayers, of which the lowest 2 are held. It has one OH for every two top Zn, at places that were sought with the learned potential PET-MAD and ranked in r²SCAN+rVV10. Its back has H on half of the O, which fills its bands. The slab is undoped, so the field of the crystal's spontaneous polarisation isn't screened by carriers.", "search": "Basin hopping with short anneals, on the learned potentials PET-MAD-XS and PET-MAD-S (1.6), which have no spin, tried 14,440 structures, with the added atoms on the surface, in its bonds and beneath it. From the lowest, 200 more were tried on another learned potential. The lowest structures with other added elements were also tried here, first on a learned potential. The surface's own atoms could move, but none was added or lost. A structure didn't count if a molecule had come off (but for a hydride that hydrogen bonds hold), if two like added atoms had bonded, if one lay among the held atoms, or if it stood over 6 Å above the starting top. DFT calculated 20 of them and relaxed 15, with PET-MAD-S choosing the optimiser's steps. The lowest in this cell needn't be the real surface's form, nor one that it can reach.", "known_errors": "This surface's values haven't been checked against measurements. On elemental metals, r²SCAN+rVV10 overbound 14 measured adatoms by a mean 12% of their bonds (0.41 eV), and RPBE erred by 5%. Against nine measured enthalpies of reactions among main-group gases, the bare electronic energies were off by a mean 2% (0.16 eV) in r²SCAN+rVV10, 8% in RPBE, 5% in rev-vdW-DF2 and 2% in HSE06. Against four of tungsten's fluorides, which also lack spin–orbit coupling, r²SCAN+rVV10 overbound by a mean 7% (0.9 eV). Removal energies haven't been checked against measurements, and aren't etch rates. They can jump by several eV between coverages, with how well the hole heals. Of about 1,600 whose remaining atoms another calculation also reached, a fifth were over 10% lower with the rest in its lowest known form. RPBE's removal energies can be far below the others'. In one test each on Si, TiN and HfO₂, relaxing the slabs in RPBE at its own volume raised them by 1, 5 and 19% (up to 0.65 eV), which closed under a fifth of that difference. A second search, twice as hard and from another seed, ended over 0.05 eV a cell above or below the first in 3 of 78 plain overlayers, and in 33 of 76 rebuilt layers. Those 33 differed by a median 3% of the mean reaction energy (0.04 eV), and four by over 10%. On the same structures and one k-point, VASP differed from our DFT code by a mean 0.7% in both 173 reaction energies (0.01 eV) and 100 removal energies (0.03 eV). Lower structures can still have been missed. A rebuilt layer's shift of levels depends on the structure that its search ended in, which all the methods share. In 76 such layers a second search moved it by a mean 22% (0.24 eV) in r²SCAN+rVV10, and by up to 2 eV, with a change of sign. It moved 78 plain overlayers' shifts by a mean 4%, and seven of those by 0.05 to 0.5 eV.", "lowest_structure_in_r²SCAN+rVV10": "Back bonds broken in the cell: 12 (12 of them to the starting surface's bridging OH, NHₓ or F). Added atoms that lie beneath a neighbour, other than H on N, O or a halogen: 0. Still whole: 0 of the 6 HCl. Formed, and still on the surface: 6 H₂O (6 bonded to an atom of the surface).", "reaction_energies_eV (negative is downhill)": [{"reaction": "HCl(g) → HCl(surface, split or whole)", "mean_from_the_starting_surface": {"r²SCAN+rVV10": -2.04, "RPBE": -1.32, "rev-vdW-DF2": -1.85, "HSE06": -1.77}, "methods_on_its_sign": "they agree", "mean_from_4_to_6_in_the_cell": {"r²SCAN+rVV10": -1.69, "RPBE": -0.83, "rev-vdW-DF2": -1.49, "HSE06": -1.36}}], "taking_off_an_atom": {"about": "The energy to take one atom of the surface into the gas, alone or with ligands from within 5 Å. PET-MAD-S ranked up to 12 unlike atoms that have enough within that reach, mostly with only their own and the nearest others, and DFT relaxed what the easiest of those left behind. That had no further search, so each value is an upper bound on its reaction's energy in this cell. A lone atom was taken from a modified site. Bonds and moves are net changes, since a like atom can drop into the hole. Only these products were tried.", "from_this_surface": [{"leaves_as": "ZnCl₂(g)", "its_unpaired_electrons_in_r²SCAN+rVV10": 0, "energy_eV": {"r²SCAN+rVV10": 3.98, "RPBE": 1.57, "rev-vdW-DF2": 3.41, "HSE06": 2.83}, "methods_on_the_sign": "they agree", "bonds_cut": {"Zn–O": 3, "Zn–Cl": 1}, "its_ligands": "It had 1 of its 2 ligands, and took 1 from other atoms.", "atoms_tried": 6, "largest_move_of_the_rest_Å": 1.01}, {"leaves_as": "H₂O(g)", "its_unpaired_electrons_in_r²SCAN+rVV10": 0, "energy_eV": {"r²SCAN+rVV10": 1.14, "RPBE": 0.38, "rev-vdW-DF2": 1.0, "HSE06": 0.84}, "methods_on_the_sign": "they agree", "bonds_cut": {"Zn–O": 1}, "net_bonds_gained_by_the_rest": {"Zn–Cl": 1}, "its_ligands": "It had 2 of its 2 ligands already.", "atoms_tried": 9, "largest_move_of_the_rest_Å": 1.66}]}, "the_modified_layer": {"about": "All in r²SCAN+rVV10, as means over each group. For the surface's own atoms, two numbers are the values before and after the modification. Bonds are judged by distance. A back bond joins two of the starting surface's atoms, other than H and terminal groups, and counts as broken once it's 25% longer or another atom has gone into it. ICOHP (more negative for a stronger covalent bond, and not a bond energy) and the bond order ICOBI come from our DFT code's own, still provisional projection, and compare only between bonds of the same elements. Bader's charges are left out where their basins are in doubt. Löwdin's depend on the projection, and show only trends.", "added_atoms": [{"atoms": "6 Cl, bonded to 1 Zn", "height_over_those_Å": 2.23, "Bader_charge_e": -0.65, "Löwdin_charge_e": -0.57, "Cl–Zn": {"length_Å": 2.24, "ICOHP_eV": -2.19, "ICOBI": 0.32}}, {"atoms": "6 H, bonded to 1 O", "height_over_those_Å": 0.33, "Bader_charge_e": 0.63, "Löwdin_charge_e": 0.4, "H–O": {"length_Å": 0.981, "ICOHP_eV": -8.91, "ICOBI": 0.72}}], "lowest_and_highest_added_atom_over_the_starting_top_Å": [0.04, 0.08], "mean_distance_to_the_nearest_like_added_atom_Å": {"Cl": 3.35, "H": 3.12}, "the_surface's_atoms": [{"atoms": "6 O, bonded to 1 H of the added atoms", "rise_Å": 0.69, "Bader_charge_e": [-1.25, -1.23], "change_of_Löwdin_charge_e": 0.25, "back_bonds_an_atom": {"before": 3.0, "kept": 1.0, "broken": 2.0}, "kept_back_bonds": {"to": "Zn", "length_Å": [2.167, 1.999], "ICOHP_eV": [-1.35, -1.83], "ICOBI": [0.18, 0.219]}}, {"atoms": "6 Zn, bonded to 1 Cl of the added atoms", "rise_Å": 0.08, "Bader_charge_e": [1.3, 1.25], "change_of_Löwdin_charge_e": -0.03, "back_bonds_an_atom": {"before": 4.3, "kept": 3.0, "broken": 1.3}, "kept_back_bonds": {"to": "O", "length_Å": [1.972, 1.981], "ICOHP_eV": [-2.01, -1.96], "ICOBI": [0.26, 0.245]}}], "broken_back_bonds_in_the_cell": 12}, "levels_eV": {"about": "The edges are the highest filled and lowest empty levels on the mesh, from the vacuum over the top face. The whole slab's are often states of its untreated back, so the upper half's take only levels with a third or more of their weight above about the starting slab's middle, and can jump by 1 eV or more as a level crosses that share. They are a thin slab's, which may be surface states, and aren't the bulk's ionisation energy or electron affinity.", "edges": {"r²SCAN+rVV10": {"before": {"whole_slab": [-4.23, -2.66], "upper_half": [-4.23, -2.66]}, "after": {"whole_slab": [-7.1, -5.37], "upper_half": [-7.1, -5.37]}}, "HSE06": {"before": {"whole_slab": [-5.0, -2.15], "upper_half": [-5.0, -2.15]}, "after": {"whole_slab": [-7.89, -5.04], "upper_half": [-7.89, -5.04]}}}, "rise_of_the_vacuum_level_over_the_held_atoms'_potential": {"r²SCAN+rVV10": 2.87, "RPBE": 2.74, "rev-vdW-DF2": 2.67, "HSE06": 3.08}}, "other_structures": {"others_that_r²SCAN+rVV10_relaxed_to_within_0.01_to_0.2_eV_a_cell": 6}, "structure": {"about": "Relaxed in r²SCAN+rVV10, in Cartesian Å, and without its 78 deepest atoms.", "cell": [[11.174, 0.0, 0.0], [-5.587, 9.677, 0.0], [0.0, 0.0, 31.0]], "added": ["H 1.59 8.58 13.74", "H -4.00 8.58 13.74", "H 7.16 5.46 13.72", "H 1.57 5.46 13.72", "Cl 3.61 9.51 13.71", "Cl -1.98 9.51 13.71", "Cl 3.60 6.18 13.71", "Cl -1.99 6.18 13.71", "Cl 0.81 1.77 13.70", "Cl 6.40 1.77 13.70", "H 2.79 2.58 13.70", "H 8.38 2.58 13.70"], "others": ["H 5.59 8.56 13.73", "H 0.01 8.56 13.73", "H -1.22 2.52 13.72", "H 4.37 2.52 13.72", "H -0.02 5.40 13.71", "H 5.57 5.40 13.71", "O 6.40 8.09 13.40", "O 0.81 8.09 13.40", "O 9.19 3.03 13.39", "O 3.60 3.03 13.38", "O 6.38 4.97 13.37", "O 0.80 4.97 13.37", "Zn -1.94 6.42 11.48", "Zn 3.64 6.42 11.48", "Zn 3.64 9.64 11.47", "Zn -1.94 9.64 11.47", "Zn 0.84 1.58 11.47", "Zn 6.43 1.58 11.47", "Zn 9.24 3.18 11.40", "Zn 3.65 3.18 11.40", "Zn 6.43 8.04 11.39", "Zn 0.84 8.04 11.39", "Zn 6.43 4.81 11.39", "Zn 0.84 4.81 11.39", "O 7.37 3.20 10.80", "O 1.78 3.20 10.80", "O -3.80 9.66 10.80", "O 1.78 9.66 10.80", "O 7.37 6.43 10.80", "O 1.79 6.43 10.80", "O 4.56 8.02 10.78", "O -1.02 8.02 10.78", "O 4.57 4.79 10.78", "O -1.02 4.79 10.78", "O 10.16 1.56 10.77", "O 4.57 1.56 10.77"]}, "beyond_DFT": {"method": "The RPA is exact exchange and the random-phase approximation's correlation on PBEsol's orbitals, in our DFT code, as single points without spin on the r²SCAN+rVV10 structures, and rSE adds renormalised single excitations. The slabs have one shifted k-point, or 2×2 where that needed a large correction, and 10 Å or more of vacuum, and the response a cutoff of 200 eV, with our DFT code's own corrections for the mesh and that cutoff. A 2×2 mesh moved three such energies by at most 2%, and six with large corrections by 1 to 22% (about 0.02 eV at most). 400 eV moved three on Si(100) by about 1%. These values haven't been checked against measurements.", "k_mesh": "1×1", "reaction": "HCl(g) → HCl(surface, split or whole)", "mean_from_the_starting_surface_eV": {"RPA": -1.81, "RPA+rSE": -1.8}}, "run_times": ["r²SCAN+rVV10 relaxation of the starting surface in our DFT code, with other functionals' single points (114 atoms): 723 s on 16 vCPUs (AMD EPYC).", "r²SCAN+rVV10 relaxations of a gas in our DFT code, with other functionals' single points, 3 runs (2 to 3 atoms): 291 to 800 s each on 8 vCPUs (AMD EPYC).", "r²SCAN+rVV10 relaxations with the treatment undone, in our DFT code (114 atoms): 96 s on 16 vCPUs (AMD EPYC).", "HSE06 single points in our DFT code, from r²SCAN+rVV10's states, 2 runs (114 to 126 atoms): 49 to 93 s each on one H200.", "basin hopping on the learned potentials PET-MAD-XS and PET-MAD-S (1.6), 2 runs (126 atoms): 2,484 to 2,835 s each on 16 vCPUs (AMD EPYC).", "random changes to structures, with no calculation: 9 s on 4 vCPUs (AMD EPYC).", "relaxations with a learned potential, and not DFT, 2 runs (126 atoms): 2 to 41 s each on one shared H100.", "r²SCAN+rVV10 relaxations of a coverage's candidates in our DFT code, with other functionals' single points (126 atoms): 2,404 s on 16 vCPUs (AMD EPYC).", "r²SCAN+rVV10 relaxations of the surfaces that products leave behind, in our DFT code, with other functionals' single points (123 atoms): 1,783 s on 16 vCPUs (AMD EPYC).", "the RPA on PBEsol's orbitals, in our DFT code, 2 runs (114 to 126 atoms): 40 to 41 s each on one H200.", "the RPA on PBEsol's orbitals, in our DFT code (2 atoms): 12 s on one H100."]}